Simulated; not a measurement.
{"formula": "Cr", "space_group": "Im-3m", "property": "optical response and colour of a metal", "method": {"name": "r²SCAN", "program": "dft", "known_error": "In our tests on 21 metals, its reflectance near 633 nm missed the measured one by 4 percentage points in the median, but by 19 to 28 in copper, TiN and AuAl₂, and in an earlier test by 38 in VN."}, "notes": ["The spectrum is that of independent particles, without local fields or spin–orbit coupling. The free electrons' damping isn't calculated, but taken as 0.1 eV. The transitions between bands are smeared by 0.1 eV, and their lifetimes, which would smooth peaks and dips, are left out.", "A reflectance is a flat surface's at normal incidence, and the colour is that of its mirror reflection in daylight. They and ε are means over polarisations. The film is free-standing and has that mean ε, and the sunlight is AM1.5G. The sphere is far smaller than the wavelength, and a value for a range is a mean over photon energy. The dip is the lowest clear local minimum from 390 to 750 nm, and its place is only rough.", "These are the figures of the magnetic order that is given, and can change much with that order. The plasma energy and colour can be far off if the moments are false.", "The lowest plasmon is taken as the first energy at which ε₁ rises through zero with an ε₂ under 2, or under 5 if that zero is sharp. The strongest peak of energy loss can lie far higher. Over 8 eV ε₁ often grazes zero, so the plasmon can be many eV wide, and another zero could have counted. Its energy hasn't been tested against measurement.", "The remaining notes are on the crystal's structure and ground state.", "r²SCAN can give a metal moments that are too large, or that the real one lacks, and can choose the wrong order.", "r²SCAN's large moments on Cr made several metals' volumes over 5% too large in our tests."], "caution": "The crystal's structure or ground state is in some doubt; see the notes after the results.", "values": {"unscreened_plasma_energy_of_free_electrons_eV": 1.98, "lowest_plasmon_eV": 11.6, "interband_onset_eV": null, "reflectance_percent": {"450 nm": 50, "550 nm": 50, "633 nm": 53, "650 nm": 53}, "permittivity_at_633_nm": {"ε1": 10, "ε2": 25}, "dip_in_reflectance": {"wavelength_nm": 470, "reflectance_percent": 49}, "interband_ε2": {"0.5 eV": 12, "0.75 eV": 18, "1 eV": 21, "1.25 eV": 23, "1.5 eV": 29, "2 eV": 24, "3 eV": 23, "5 eV": 13}, "colour_CIELAB": {"L*": 76, "a*": 1, "b*": 0, "C*": 1}, "sunlight_absorbed_by_an_opaque_piece_percent": 47, "daylight_through_a_10_nm_film_percent": 19, "absorption_of_a_small_sphere_in_water_um2_per_um3": {"400 to 700 nm": 7.9, "700 to 1350 nm": 2.5}, "mean_interband_ε2_from_800_to_2500_nm": 21}, "structure": {"cell": {"a": 2.961}, "sites": [["Cr", "2a", 0, 0, 0]], "relaxed_in": "r²SCAN", "starting_structure": "a measured one from the Crystallography Open Database"}, "ground_state": {"method": "r²SCAN", "program": "dft", "energy_above_hull_meV_per_atom": 0, "magnetic_order": "antiferromagnetic"}, "notes_on_the_results": {"notes": ["The mean ε₁ first rises through zero at 0.31 eV, but with an ε₂ of 33 that is too damped to count as a plasmon. The lowest zero that is sharp, or has little loss, is the plasmon at 11.60 eV.", "Up to 8 eV, the mean ε₂ of the transitions between bands has local peaks of 35 at 1.6 eV, 30 at 3.3 eV and 4.2 at 7.6 eV. It is already over 1 at 0.3 eV, the lowest energy that is looked at, so no onset is given. A clear window, in which it stays under 1 just above the plasmon, is looked for only where the plasmon lies under 5 eV.", "Between 0.5 and 5 eV, a small sphere of it in water absorbs with its most prominent peak at 4.56 eV, where its cross-section for each volume is 28 μm² per μm³ and ε is −5.5 + 17i. The sphere's plasmon needs ε₁ near −3.5 and a small ε₂.", "The remaining notes are on the crystal's structure and ground state.", "Its volume ends 8% larger than in the measured structure from which it began, which is beyond the usual error.", "Learned potentials relaxed some other structures of this formula and put them higher, and DFT didn't calculate them, so one may still be lower."]}, "run_times": {"this_property": ["r²SCAN single point with independent-particle optics (2 atoms, 8,788 k-points, 20 empty bands, spin-polarised): 2.6 min on 4 vCPUs (AMD EPYC)."]}}